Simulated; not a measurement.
{"formula": "BaTiO3", "space_group": "P4mm", "property": "Seebeck coefficient against doping and temperature", "of": {"carriers": "electrons"}, "method": {"name": "Boltzmann equation at a constant relaxation time, on HSE06's bands with spin–orbit coupling, as our own script fitted them to its levels and r²SCAN's", "program": "The DFT code and BoltzTraP2 26.3.1", "known_error": "In our only tests with gaps over 1 eV in r²SCAN, on three oxides and TiCoSb, whose gaps reach 2.2 eV, it fell short of all 14 measured coefficients, typically by a third."}, "notes": ["BoltzTraP2 interpolated the bands from 208 k-points that symmetry leaves distinct, and misses further points near the edges by about 1 meV.", "Each mass is that of one parabolic band with as many electrons and the same conductivity or Seebeck coefficient.", "While one sign of carrier conducts, the coefficient depends on how the relaxation time changes with energy, and not on its length. The second set of values has scattering in proportion to the density of states, which in doped crystals missed measurements by more, nearly always falling short, and sometimes had the wrong sign.", "The highest power factor is sought among the dopings of 10¹⁷ to 10²¹ per cm³ that give the coefficient the carriers' own sign, and leave the Fermi level within 0.5 eV of the gap.", "Doping only moves the Fermi level in the static crystal's bands, which is crude at 10²¹ per cm³. Phonon drag and polarons are left out, and whether the crystal can be so doped or so heated isn't calculated.", "The remaining notes are on the crystal's structure and ground state.", "The gap in r²SCAN is typically 20 to 30% too narrow, by our tests."], "caution": "Some of these results are doubtful; see the notes after them.", "structure": {"cell": {"a": 3.972, "c": 4.113}, "sites": [["Ba", "1a", 0, 0, 0], ["Ti", "1b", 0.5, 0.5, 0.4819], ["O", "1b", 0.5, 0.5, 0.0391], ["O", "2c", 0.5, 0, 0.5221]], "relaxed_in": "r²SCAN", "starting_structure": "a measured one from the Crystallography Open Database"}, "values": {"net_doping_per_cm3": [1e+18, 1e+19, 1e+20, 1e+21], "seebeck_coefficient_microvolt_per_K": {"300 K": [-519, -324, -148, -33], "600 K": [-615, -417, -226, -65], "900 K": [-666, -468, -273, -101]}, "seebeck_coefficient_with_scattering_by_density_of_states_microvolt_per_K": {"300 K": [-459, -265, -99, -25], "600 K": [-560, -363, -179, -43], "900 K": [-616, -418, -226, -58]}, "seebeck_coefficient_by_axis_microvolt_per_K": {"a": {"300 K": [-520, -324, -149, -33], "600 K": [-616, -418, -227, -63], "900 K": [-664, -466, -271, -94]}, "c": {"300 K": [-494, -298, -113, -20], "600 K": [-572, -375, -186, -205], "900 K": [-730, -535, -361, -344]}}, "conductivity_over_relaxation_time_1e18_per_ohm_m_s": {"300 K": [0.042, 0.42, 4.1, 35], "600 K": [0.04, 0.39, 3.9, 34], "900 K": [0.037, 0.37, 3.7, 32]}, "conductivity_over_relaxation_time_by_axis_1e18_per_ohm_m_s": {"a": {"300 K": [0.061, 0.61, 6.0, 52], "600 K": [0.058, 0.58, 5.7, 50], "900 K": [0.055, 0.55, 5.4, 47]}, "c": {"300 K": [0.0031, 0.03, 0.26, 0.72], "600 K": [0.0021, 0.021, 0.19, 1.1], "900 K": [0.002, 0.02, 0.19, 2.5]}}, "fermi_level_above_the_conduction_band_bottom_eV": {"300 K": [-0.09, -0.03, 0.05, 0.27], "600 K": [-0.24, -0.12, 0.02, 0.26], "900 K": [-0.41, -0.23, -0.04, 0.24]}, "conductivity_mass_in_electron_masses": {"300 K": [0.67, 0.68, 0.69, 0.8], "600 K": [0.71, 0.71, 0.73, 0.83], "900 K": [0.76, 0.76, 0.77, 0.88]}, "seebeck_mass_in_electron_masses": {"300 K": [1.2, 1.2, 1.3, 1.1], "600 K": [1.3, 1.3, 1.3, 1.1], "900 K": [1.3, 1.3, 1.3, 1.2]}, "highest_power_factor_over_relaxation_time_1e10_W_per_m_K2_s": {"300 K": 9.3, "600 K": 23, "900 K": 37}, "doping_at_that_power_factor_per_cm3": {"300 K": 2e+20, "600 K": 3e+20, "900 K": 4e+20}, "seebeck_coefficient_at_that_power_factor_microvolt_per_K": {"300 K": -112, "600 K": -151, "900 K": -157}, "gap_of_these_bands_eV": 3.31}, "ground_state": {"method": "r²SCAN", "program": "dft", "energy_above_hull_meV_per_atom": 0, "magnetic_order": "none"}, "notes_on_the_results": {"notes": ["The bands are r²SCAN's, corrected by a fit to HSE06's own levels at 66 k-points. Near the edges the fit misses a point that is left out of it by about 1 meV, on average.", "The bands have a gap of 3.31 eV, against a gap of 2.23 eV in r²SCAN with spin–orbit coupling.", "Within 0.3 eV of their bottom, the conduction bands have minima at Γ (one valley).", "The values without an axis are for grains of all orientations side by side. It can conduct under 5% as well along c as it does at best, so the coefficient there is of little use."]}, "run_times": {"this_property": ["r²SCAN+SOC single point with band energies, 3 runs (5 atoms, 128 k-points): from 13 s (bands at 18 k-points) to 26 s (bands at 58 k-points) on 4 vCPUs, summing to 60 s.", "r²SCAN+SOC single point with band energies (5 atoms, 128 k-points, bands at 127 k-points): 12 s on 16 vCPUs (AMD EPYC).", "Gaussian-process model of a hybrid's correction to the bands, 3 runs: 1 to 2 s each on 4 vCPUs (AMD EPYC), summing to 5 s.", "HSE06+SOC single point with band energies, 2 runs (5 atoms, 5×5×5 k-mesh, light settings): 3.1 min (bands at 28 k-points) and 4.7 min (bands at 20 k-points) on 16 vCPUs (AMD EPYC).", "BoltzTraP2, band interpolation and Boltzmann transport (5 atoms, 12 bands, 208 irreducible k-points): 10 s on 4 vCPUs (AMD EPYC).", "BoltzTraP2, band interpolation and search for valleys (5 atoms, 12 bands, 208 irreducible k-points): 4 s on 4 vCPUs (AMD EPYC).", "Together these used 2.2 vCPU-hours."]}}